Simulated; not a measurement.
{"material": "amorphous SiO₂/largely crystalline HfO₂ with an oxide layer of 75% Ga and 25% W", "family": "dipole layers between amorphous silica and largely crystalline hafnia", "design": {"dopant": "W", "codopant": "Ga", "share": 75}, "added_cations_1e14_per_cm2": {"Ga": 5.44, "W": 1.81}, "method": "Learned potentials made this structure. NEP89 quenched the two films, and PET-MAD relaxed them, and then, with every mass set to 25 u, melted the middle of the stack at 5000 K, held it at 3200 K for 4.5 ps, cooled it to 1400 K in 9 ps and then to 100 K, and relaxed it. r²SCAN at 500 eV (PAW, Γ point, dipole correction) then relaxed it for up to 12 steps, towards 0.12 eV/Å. Atoms tagged 0 stayed where the potentials put them, and those tagged 2 moved as one body. The undoped stacks' and crystalline oxides' values were calculated beforehand in the DFT code, with the same PAW files. A threshold shift is the vacuum step of a blank, which is the same stack with a layer of HfO₂, less this stack's.", "check_against_measurements": "This method missed its check: for six elements, differences between mean shifts were 0.32 V off, where 0.25 was allowed and predicting no change gives 0.44. That supports a large change's direction, and not its size. The other quantities are unchecked. No measured shift was compared for Ga. No measured shift was compared for W.", "limits": "There is no silicon channel, gate metal or fixed charge, and the layer was put at the interface by hand. The potentials have no explicit long-range electrostatics. PET-MAD's energies favour large dipoles more than r²SCAN's do, so it probably exaggerates differences between layers. The slab's free faces can set its gap. The melt's height is fixed by an assumed volume for each oxide, which the added thickness mostly repeats.", "note": "This is one small glass. Its step scatters from glass to glass by 0.6 to 1.2 V, depending on the layer, so only the mean of many is a prediction. A state's shares are as the DFT code divides it among the atoms, and another division would give other shares.", "zero_of_the_shifts": "The blank only adds HfO₂ to HfO₂, which should shift nothing, yet its vacuum step lies 0.26 ± 0.05 V from that of the stack with no layer, for an unknown cause. So the zero of these shifts is unsure by about that much, and those from the blank were mostly more negative than the measured ones.", "threshold_shift_of_all_cells_V": {"mean": 0.185, "standard_error": 0.071, "cells": 127, "mean_from_the_stack_with_no_layer": 0.453}, "r2SCAN": {"vacuum_step_hafnia_less_silica_eV": -1.241, "slab_gap_eV": 2.754, "highest_filled_state_shares": {"O": 0.95, "Si": 0.0, "Hf": 0.05, "Ga": 0.0, "W": 0.0}, "lowest_empty_state_shares": {"O": 0.38, "Si": 0.0, "Hf": 0.04, "Ga": 0.01, "W": 0.57}, "threshold_shift_V": 0.325, "largest_force_left_eV_per_angstrom": 0.086, "dopants": {"Ga": {"effective_coordination_number": 3.93, "oxygen_bond_angstrom": 1.864, "share_of_its_oxygens_on_Si": 0.39, "share_of_its_oxygens_on_Hf": 0.65}, "W": {"effective_coordination_number": 4.96, "oxygen_bond_angstrom": 1.867, "share_of_its_oxygens_on_Si": 0.0, "share_of_its_oxygens_on_Hf": 0.7}}, "Si_O_Si_bridges": 43, "oxygens_on_one_Si": 10, "O_O_bonds": 0}, "structure_from_the_learned_potentials": {"cell_angstrom": [10.5, 10.5, 30.0], "elements": "O O O O O O O O O O Si O O Si O Si O Si Si Si O O Si O Si Si O O O O O O O O O Si Si Si Si O O O O Si Si Si Si O O O O O O Si O Si Si Si O Si Si O O O Si O O O O O O O O O Hf O O Hf O O O O Hf Hf O Hf Hf O O O O O O O Hf Hf Hf O O O Hf O O O O Hf O O O O O Hf Hf O O O O Hf O O O Hf Hf O O Hf Hf O O O Hf O Hf O O Hf Hf O Hf O Hf O O O Ga Ga O O O O O O Ga Ga Ga Ga O O O O W O O W O O O", "tags": "11111101011001100110110011000111111010000000110010101101010001010100000021221212222211112112111112211221111222121222221121212211222221111121221111111111111111111111111", "positions_angstrom": [[1.92, 4.607, 12.039], [3.467, 6.112, 13.527], [9.719, 10.028, 11.305], [1.485, 0.391, 10.071], [1.14, 1.936, 14.599], [0.745, 6.355, 13.522], [4.453, 9.65, 7.2], [0.148, 5.312, 18.42], [8.537, 1.467, 6.752], [8.121, 7.163, 11.112], [3.438, 5.188, 12.224], [7.376, 3.233, 5.439], [0.946, 4.693, 7.441], [4.119, 2.269, 12.49], [5.629, 1.532, 12.761], [6.876, 3.673, 9.362], [5.668, 2.308, 6.964], [5.605, 10.25, 12.455], [1.744, 1.9, 10.59], [7.638, 4.477, 6.48], [7.548, 4.701, 10.407], [6.947, 2.121, 9.901], [7.037, 1.801, 6.224], [3.736, 7.984, 9.259], [0.168, 2.231, 13.357], [10.479, 10.288, 9.924], [4.227, 7.091, 6.853], [0.634, 2.072, 7.032], [2.06, 8.692, 7.334], [9.464, 8.813, 13.659], [4.399, 3.849, 12.512], [3.887, 5.792, 10.782], [6.84, 9.209, 12.72], [0.755, 2.155, 11.824], [9.947, 5.381, 11.419], [10.15, 5.696, 7.464], [6.914, 7.649, 12.136], [1.544, 3.213, 7.77], [5.978, 0.838, 9.611], [6.539, 0.26, 5.847], [0.088, 8.867, 9.166], [5.784, 6.479, 8.829], [7.687, 3.846, 7.978], [4.573, 2.698, 8.09], [7.344, 5.459, 14.437], [4.742, 6.944, 10.02], [0.469, 8.68, 7.584], [9.09, 5.178, 6.339], [5.58, 7.601, 11.224], [5.279, 3.87, 9.004], [4.259, 9.754, 13.139], [10.352, 9.984, 6.808], [3.256, 1.891, 11.215], [10.139, 10.047, 12.887], [9.738, 0.863, 8.939], [0.447, 5.03, 12.607], [5.798, 6.813, 7.222], [8.769, 5.802, 10.424], [4.536, 1.378, 9.046], [9.944, 0.983, 7.338], [3.575, 8.362, 7.67], [5.612, 10.428, 10.861], [6.461, 5.6, 6.393], [9.58, 1.014, 13.424], [6.073, 9.755, 7.063], [3.437, 1.747, 13.876], [9.519, 5.755, 8.958], [6.605, 8.215, 6.911], [3.15, 3.108, 7.429], [6.627, 10.364, 8.479], [1.504, 2.949, 9.358], [10.481, 7.232, 7.067], [4.74, 1.526, 22.744], [4.725, 3.636, 15.417], [1.238, 8.247, 24.134], [1.235, 9.501, 22.55], [9.983, 5.63, 20.943], [6.486, 5.662, 23.033], [3.888, 1.837, 17.148], [1.24, 6.776, 22.746], [6.486, 4.288, 24.503], [8.234, 9.503, 22.551], [9.987, 5.664, 23.033], [4.739, 2.995, 24.135], [3.144, 5.597, 20.865], [0.172, 3.12, 18.409], [9.264, 5.595, 16.904], [0.413, 6.771, 16.038], [8.237, 6.778, 22.743], [2.41, 10.025, 15.681], [3.044, 0.037, 20.803], [1.24, 4.25, 22.554], [6.583, 8.186, 20.516], [6.55, 0.265, 20.867], [2.231, 6.27, 15.146], [1.206, 9.809, 20.208], [2.728, 2.68, 15.644], [2.989, 1.848, 24.561], [2.987, 4.289, 24.512], [9.116, 8.717, 18.931], [8.348, 4.679, 20.328], [9.982, 1.849, 24.561], [2.989, 7.099, 24.561], [4.986, 5.277, 18.39], [9.885, 10.362, 20.921], [1.298, 5.84, 20.013], [6.339, 5.331, 20.751], [6.487, 9.539, 24.509], [8.238, 1.531, 22.735], [4.737, 6.778, 22.742], [4.388, 8.137, 19.065], [9.985, 0.413, 23.034], [2.947, 1.868, 19.072], [6.486, 7.097, 24.56], [9.987, 7.099, 24.559], [4.743, 9.502, 22.548], [4.734, 4.25, 22.552], [2.987, 0.413, 23.033], [8.662, 7.86, 16.151], [1.404, 1.958, 17.143], [1.236, 1.526, 22.75], [4.886, 9.598, 20.392], [4.739, 8.247, 24.133], [1.027, 1.314, 19.55], [2.988, 9.54, 24.502], [8.237, 2.997, 24.13], [8.081, 9.574, 20.554], [1.281, 7.796, 19.944], [8.237, 4.255, 22.548], [6.492, 1.846, 24.558], [8.236, 8.248, 24.134], [9.986, 4.291, 24.505], [6.49, 0.41, 23.033], [1.955, 3.738, 19.155], [1.977, 9.812, 18.202], [3.634, 8.988, 17.282], [6.124, 6.808, 19.022], [7.946, 5.801, 18.644], [1.237, 2.999, 24.138], [3.362, 7.335, 16.339], [2.988, 5.661, 23.038], [9.982, 9.54, 24.506], [9.087, 3.065, 19.66], [6.786, 8.201, 17.748], [4.576, 4.451, 20.542], [2.728, 10.396, 13.896], [9.516, 3.704, 16.836], [7.139, 4.021, 13.745], [2.157, 4.496, 15.862], [4.31, 2.756, 20.117], [8.913, 5.759, 14.727], [9.796, 10.207, 16.758], [1.053, 0.172, 16.766], [6.045, 2.779, 14.364], [5.589, 4.355, 16.924], [9.908, 7.331, 14.536], [4.749, 0.316, 18.805], [6.377, 1.391, 15.487], [1.254, 9.96, 12.989], [10.281, 3.805, 13.445], [5.775, 1.064, 17.189], [6.843, 6.656, 13.433], [6.877, 5.403, 16.038], [8.381, 9.139, 17.352], [7.356, 0.208, 17.823], [5.075, 9.982, 16.396], [6.235, 2.765, 17.712]]}, "structure_after_r2SCAN": {"cell_angstrom": [10.5, 10.5, 30.0], "elements": "O O O O O O O O O O Si O O Si O Si O Si Si Si O O Si O Si Si O O O O O O O O O Si Si Si Si O O O O Si Si Si Si O O O O O O Si O Si Si Si O Si Si O O O Si O O O O O O O O O Hf O O Hf O O O O Hf Hf O Hf Hf O O O O O O O Hf Hf Hf O O O Hf O O O O Hf O O O O O Hf Hf O O O O Hf O O O Hf Hf O O Hf Hf O O O Hf O Hf O O Hf Hf O Hf O Hf O O O Ga Ga O O O O O O Ga Ga Ga Ga O O O O W O O W O O O", "tags": "11111101011001100110110011000111111010000000110010101101010001010100000021221212222211112112111112211221111222121222221121212211222221111121221111111111111111111111111", "positions_angstrom": [[2.002, 4.615, 11.996], [3.599, 6.16, 13.424], [9.728, 10.088, 11.298], [1.502, 0.405, 10.078], [1.17, 1.959, 14.672], [0.874, 6.457, 13.375], [4.453, 9.65, 7.2], [0.161, 5.591, 18.306], [8.537, 1.467, 6.752], [8.15, 7.176, 11.078], [3.52, 5.201, 12.154], [7.376, 3.233, 5.439], [0.946, 4.693, 7.441], [4.209, 2.325, 12.451], [5.698, 1.543, 12.802], [6.876, 3.673, 9.362], [5.668, 2.308, 6.964], [5.634, 10.267, 12.463], [1.797, 1.912, 10.595], [7.638, 4.477, 6.48], [7.558, 4.7, 10.407], [6.944, 2.123, 9.905], [7.037, 1.801, 6.224], [3.736, 7.984, 9.259], [0.245, 2.289, 13.389], [10.497, 10.299, 9.914], [4.227, 7.091, 6.853], [0.634, 2.072, 7.032], [2.06, 8.692, 7.334], [9.488, 8.904, 13.654], [4.512, 3.893, 12.405], [3.915, 5.794, 10.706], [6.863, 9.219, 12.71], [0.852, 2.178, 11.866], [9.969, 5.357, 11.41], [10.15, 5.696, 7.464], [6.933, 7.672, 12.085], [1.544, 3.213, 7.77], [5.978, 0.838, 9.611], [6.539, 0.26, 5.847], [0.088, 8.867, 9.166], [5.784, 6.479, 8.829], [7.687, 3.846, 7.978], [4.573, 2.698, 8.09], [7.442, 5.496, 14.323], [4.757, 6.967, 10.0], [0.469, 8.68, 7.584], [9.09, 5.178, 6.339], [5.595, 7.65, 11.184], [5.279, 3.87, 9.004], [4.275, 9.821, 13.144], [10.352, 9.984, 6.808], [3.325, 1.906, 11.194], [10.166, 10.129, 12.868], [9.738, 0.863, 8.939], [0.541, 5.079, 12.559], [5.798, 6.813, 7.222], [8.784, 5.794, 10.423], [4.536, 1.378, 9.046], [9.944, 0.983, 7.338], [3.575, 8.362, 7.67], [5.626, 10.45, 10.874], [6.461, 5.6, 6.393], [9.626, 1.097, 13.417], [6.073, 9.755, 7.063], [3.439, 1.864, 13.802], [9.519, 5.755, 8.958], [6.605, 8.215, 6.911], [3.15, 3.108, 7.429], [6.627, 10.364, 8.479], [1.504, 2.949, 9.358], [10.481, 7.232, 7.067], [4.679, 1.944, 22.569], [4.927, 3.647, 15.274], [1.177, 8.665, 23.958], [1.174, 9.919, 22.375], [9.91, 6.045, 20.778], [6.426, 6.08, 22.858], [4.013, 2.172, 17.154], [1.179, 7.194, 22.57], [6.425, 4.706, 24.328], [8.173, 9.921, 22.375], [9.927, 6.082, 22.858], [4.679, 3.413, 23.96], [3.13, 5.998, 20.702], [0.2, 3.368, 18.392], [9.322, 5.757, 16.788], [0.562, 6.828, 15.88], [8.176, 7.196, 22.568], [2.415, 10.291, 15.618], [2.999, 0.407, 20.634], [1.18, 4.668, 22.378], [6.613, 8.592, 20.23], [6.417, 0.645, 20.754], [2.389, 6.446, 15.029], [1.153, 10.139, 20.061], [2.89, 2.833, 15.594], [2.929, 2.266, 24.386], [2.926, 4.707, 24.336], [9.129, 8.942, 18.829], [8.311, 5.035, 20.19], [9.922, 2.267, 24.385], [2.929, 7.517, 24.386], [5.032, 5.567, 18.164], [9.826, 10.738, 20.734], [1.26, 6.165, 19.895], [6.29, 5.748, 20.566], [6.426, 9.957, 24.334], [8.177, 1.949, 22.56], [4.677, 7.196, 22.567], [4.395, 8.411, 18.884], [9.924, 0.831, 22.859], [2.973, 2.164, 19.005], [6.426, 7.515, 24.385], [9.927, 7.517, 24.384], [4.683, 9.92, 22.373], [4.674, 4.668, 22.377], [2.926, 0.831, 22.858], [8.947, 7.991, 16.192], [1.53, 2.272, 17.111], [1.176, 1.944, 22.575], [4.85, 9.853, 20.276], [4.678, 8.665, 23.958], [0.985, 1.652, 19.44], [2.927, 9.958, 24.327], [8.177, 3.415, 23.954], [8.007, 10.084, 20.29], [1.296, 8.126, 19.805], [8.177, 4.673, 22.372], [6.431, 2.264, 24.383], [8.176, 8.666, 23.959], [9.925, 4.709, 24.33], [6.429, 0.828, 22.858], [1.95, 4.048, 19.136], [1.923, 10.151, 18.067], [3.597, 9.315, 17.15], [6.138, 7.14, 18.766], [7.952, 6.088, 18.46], [1.177, 3.417, 23.962], [3.426, 7.676, 16.147], [2.928, 6.079, 22.863], [9.922, 9.958, 24.33], [9.082, 3.41, 19.616], [6.798, 8.474, 17.393], [4.545, 4.841, 20.363], [2.744, 10.532, 13.83], [9.57, 3.867, 16.768], [7.319, 4.027, 13.677], [2.448, 4.682, 15.766], [4.35, 3.133, 19.954], [8.99, 5.904, 14.592], [9.727, 10.561, 16.634], [1.011, 0.556, 16.582], [6.299, 2.742, 14.354], [5.658, 4.507, 16.801], [10.059, 7.404, 14.407], [4.725, 0.582, 18.733], [6.741, 1.507, 15.614], [1.277, 10.005, 12.963], [10.429, 3.878, 13.472], [5.919, 1.282, 17.268], [6.839, 6.646, 13.339], [6.976, 5.5, 15.911], [8.465, 9.324, 17.233], [7.375, 0.384, 18.137], [5.07, 10.368, 16.336], [6.347, 3.005, 17.703]]}, "run_times": ["melt and quench of 2 cells with the learned potential PET-MAD, 64 runs (167 atoms): 2,090 to 6,713 s each on 4 vCPUs (AMD EPYC, Intel Xeon).", "r²SCAN relaxation, 127 runs (167 atoms): 114 to 1,337 s each on 16 vCPUs (AMD EPYC, Intel Xeon).", "HSE06 single point, 4 runs (167 atoms): 432 to 1,443 s each on 16 vCPUs (AMD EPYC, Intel Xeon)."]}